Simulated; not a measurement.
{"material": "Ta on F-terminated diamond(001)", "family": "contacts to diamond", "design": {"semiconductor": "diamond", "face": "(001)", "contact": "Ta", "termination": "F"}, "name": "Ta on F-terminated diamond(001)", "semiconductor": "diamond", "semiconductor_face": "(001)", "contact": "Ta", "contact_structure": "bcc", "contact_space_group": "Im-3m", "spin": "none, so any magnetic order is left out", "terminating_element": "F", "segregated_element": null, "method": "Periodic cells of alternating semiconductor and contact, each with two interfaces and its own orientation of the contact, which takes the strain. The learned potential PET-MAD chose each cell's endings and arrangement. Our DFT code then relaxed all but the semiconductor's middle in r²SCAN (PAW, 480 eV). A barrier joins r²SCAN's Fermi level to the bulk's HSE06 band edges through the electrostatic potential in that middle, with spin–orbit coupling in the valence edge. It and the interface energy are means of the cell's two interfaces. The interface energy is against the bulk semiconductor and the strained contact, whose strain energy is the learned potential's, at the chemical potentials given, which are in the middle of any range that is left free, and against the pure element for any added atoms. That with no reservoir has each cell at the potentials that favour it least, of those that the two crystals allow. A relaxation has settled once its forces are under 0.12 eV/Å and the next step promises under 0.03 eV, or once they are under 0.35 eV/Å and two steps have gained under 0.03 eV.", "check_against_measurements": {"summary": "This method failed its comparison with measurements on such contacts. Against published hole barriers of 38 contacts on bare or terminated diamond, it was 0.62 eV off (root mean square), and 0.31 eV too high on average. The difference between two contacts or terminations was 0.66 eV off, which ties with the 0.67 eV of predicting none. Compounds and interface energies are unchecked. That comparison came before terminated faces were made to keep their order, and a rerun of most of those cases was no better. The calculated gap is 5.30 eV, against a measured 5.47 (as quoted by Baumann and Nemanich, Journal of Applied Physics 83, 2072, 1998). So these values are this method's, and aren't known to be a real contact's.", "properties": {}}, "notes": ["the interface energy includes the added atoms' binding, against their own gas or crystal, so it can be negative", "every interface is clean and at 0 K; the search lets the outer 3 to 4 Å of each crystal mix, which for a reactive metal can take up most or all of the contact, as that may be only 11 Å thick", "the search is short and can miss the lowest arrangement, and the barriers have no image lowering or band bending", "the k-mesh is shifted to leave out the zone's centre, so states at a band's very edge aren't sampled; a negative barrier means that the Fermi level lies in the band, and its size is rough", "VASP supplied the band edges' small steps from the k-mesh to the true extrema, and the spin–orbit shift", "each face has one terminating atom for each of its outer atoms, and the search favoured arrangements that keep that layer on it under the contact"], "caution": "Some of these results are doubtful; see the notes after them.", "electron_barrier_eV": 1.21, "hole_barrier_eV": 4.09, "hse06_band_gap_eV": 5.3, "interface_energy_J_per_m2": -1.5, "interface_energy_with_no_reservoir_J_per_m2": -1.5, "values_are": "means over the cells", "cells_without_a_result": 0, "barrier_standard_error_eV": 0.35, "barrier_standard_error_is": "from these cells' scatter", "chemical_potentials_against_the_elements_eV": {"C": 0.0, "Ta": 0.0}, "cells": [{"contact_face": "(310)", "contact_strains_percent": [1.6, -3.6], "area_angstrom2": 50.7, "formula": "C168F16Ta36", "electron_barrier_eV": 0.7, "hole_barrier_eV": 4.6, "interface_energy_J_per_m2": -1.47, "k_mesh": [4, 4, 1], "largest_force_eV_per_angstrom": 0.155, "relaxation_settled": false, "thickest_mixed_layer_angstrom": 0.0, "contact_atoms": 36, "contact_atoms_over_3.6_angstrom_from_the_semiconductors": 36, "structure_from_the_learned_potential": {"lattice_angstrom": [[5.035, 5.035, 0.0], [-5.035, 5.035, 0.0], [1.893, 1.953, 36.138]], "species": ["Ta", "Ta", "Ta", "Ta", "Ta", "Ta", "Ta", "Ta", "Ta", "Ta", "Ta", "Ta", "F", "F", "F", "F", "F", "F", "F", "F", "C", "C", "C", "C", "C", "C", "C", "C", "C", "C", "C", "C", "C", "C", "C", "C", "C", "C", "C", "C", "C", "C", "C", "C", "C", "C", "C", "C", "C", "C", "C", "C", "C", "C", "C", "C", "C", "C", "C", "C", "C", "C", "C", "C", "C", "C", "C", "C", "C", "C", "C", "C", "C", "C", "C", "C", "C", "C", "C", "C", "C", "C", "C", "C", "C", "C", "C", "C", "C", "C", "C", "C", "C", "C", "C", "C", "C", "C", "C", "C", "C", "C", "C", "C", "C", "C", "C", "C", "C", "C", "C", "C", "C", "C", "C", "C", "C", "C", "C", "C", "C", "C", "C", "C", "C", "C", "C", "C", "C", "C", "C", "C", "C", "C", "C", "C", "C", "C", "C", "C", "C", "C", "C", "C", "C", "C", "C", "C", "C", "C", "C", "C", "C", "C", "C", "C", "C", "C", "C", "C", "C", "C", "C", "C", "C", "C", "C", "C", "C", "C", "C", "C", "C", "C", "C", "C", "C", "C", "C", "C", "C", "C", "C", "C", "C", "C", "C", "C", "F", "F", "F", "F", "F", "F", "F", "F", "Ta", "Ta", "Ta", "Ta", "Ta", "Ta", "Ta", "Ta", "Ta", "Ta", "Ta", "Ta", "Ta", "Ta", "Ta", "Ta", "Ta", "Ta", "Ta", "Ta", "Ta", "Ta", "Ta", "Ta"], "cartesian_positions_angstrom": [[0.987, 6.681, -14.477], [-2.37, 6.677, -14.469], [-0.689, 1.644, -14.473], [-4.047, 4.653, -13.43], [2.666, 4.658, -13.43], [-0.692, 4.655, -13.431], [-2.363, 2.627, -12.416], [-0.699, 7.654, -12.412], [0.997, 2.613, -12.409], [0.996, 5.636, -11.566], [4.325, 5.625, -11.553], [-2.362, 5.601, -11.529], [1.262, 5.033, -9.236], [-1.262, 5.038, -9.228], [3.781, 5.03, -9.232], [-3.774, 5.047, -9.224], [1.267, 7.559, -9.214], [-1.25, 2.528, -9.217], [-1.268, 7.578, -9.208], [1.264, 2.56, -9.209], [-1.258, 2.07, -7.925], [1.26, 7.106, -7.92], [-3.776, 5.505, -7.908], [-1.263, 5.502, -7.91], [1.257, 2.079, -7.924], [-1.261, 7.11, -7.918], [1.255, 5.502, -7.906], [3.778, 5.5, -7.906], [-0.003, 5.111, -7.137], [2.517, 5.107, -7.138], [-0.001, 0.074, -7.134], [-2.519, 5.115, -7.132], [2.519, 7.474, -7.134], [-0.0, 7.473, -7.132], [-0.001, 2.44, -7.136], [-2.521, 7.474, -7.134], [-0.0, 3.773, -6.318], [-2.518, 3.775, -6.316], [0.0, 8.808, -6.316], [2.514, 3.77, -6.317], [0.003, 6.295, -6.144], [2.519, 6.295, -6.148], [0.002, 1.263, -6.148], [-2.516, 6.3, -6.144], [1.257, 3.778, -5.385], [-3.779, 3.778, -5.385], [-1.259, 3.775, -5.386], [-1.262, 8.812, -5.39], [1.262, 6.292, -5.29], [-3.776, 6.295, -5.291], [-1.257, 6.295, -5.291], [3.779, 6.288, -5.294], [1.259, 2.528, -4.447], [-1.257, 7.564, -4.45], [1.26, 7.561, -4.448], [1.258, 5.025, -4.447], [-1.261, 2.524, -4.45], [-3.778, 5.027, -4.448], [3.777, 5.024, -4.452], [-1.259, 5.026, -4.45], [0.0, 0.0, -3.561], [0.0, 2.518, -3.561], [-2.518, 2.518, -3.561], [-2.518, 5.036, -3.561], [2.518, 2.518, -3.561], [2.518, 5.036, -3.561], [0.0, 5.036, -3.561], [0.0, 7.553, -3.561], [0.0, 1.259, -2.67], [0.0, 3.777, -2.67], [-2.518, 3.777, -2.67], [-2.518, 6.294, -2.67], [2.518, 3.777, -2.67], [2.518, 6.294, -2.67], [0.0, 6.294, -2.67], [0.0, 8.812, -2.67], [-3.777, 3.777, -1.78], [1.259, 1.259, -1.78], [-1.259, 1.259, -1.78], [-1.259, 3.777, -1.78], [-1.259, 6.294, -1.78], [3.777, 3.777, -1.78], [1.259, 3.777, -1.78], [1.259, 6.294, -1.78], [-3.777, 5.036, -0.89], [1.259, 2.518, -0.89], [-1.259, 2.518, -0.89], [-1.259, 5.036, -0.89], [-1.259, 7.553, -0.89], [3.777, 5.036, -0.89], [1.259, 5.036, -0.89], [1.259, 7.553, -0.89], [-2.518, 2.518, 0.0], [-2.518, 5.036, 0.0], [0.0, 0.0, 0.0], [0.0, 2.518, 0.0], [0.0, 5.036, 0.0], [0.0, 7.553, 0.0], [2.518, 2.518, 0.0], [2.518, 5.036, 0.0], [-2.518, 3.777, 0.89], [-2.518, 6.294, 0.89], [0.0, 1.259, 0.89], [0.0, 3.777, 0.89], [0.0, 6.294, 0.89], [0.0, 8.812, 0.89], [2.518, 3.777, 0.89], [2.518, 6.294, 0.89], [-1.259, 1.259, 1.78], [-1.259, 3.777, 1.78], [-3.777, 3.777, 1.78], [1.259, 1.259, 1.78], [1.259, 3.777, 1.78], [1.259, 6.294, 1.78], [-1.259, 6.294, 1.78], [3.777, 3.777, 1.78], [-1.259, 2.518, 2.67], [-1.259, 5.036, 2.67], [-3.777, 5.036, 2.67], [1.259, 2.518, 2.67], [1.259, 5.036, 2.67], [1.259, 7.553, 2.67], [-1.259, 7.553, 2.67], [3.777, 5.036, 2.67], [0.0, 0.0, 3.561], [0.0, 2.518, 3.561], [-2.518, 2.518, 3.561], [-2.518, 5.036, 3.561], [2.518, 2.518, 3.561], [2.518, 5.036, 3.561], [0.0, 5.036, 3.561], [0.0, 7.553, 3.561], [0.003, 6.295, 4.446], [0.001, 3.776, 4.446], [-0.001, 8.811, 4.446], [-0.001, 1.258, 4.444], [2.517, 3.778, 4.456], [2.511, 6.294, 4.454], [-2.517, 3.776, 4.454], [-2.517, 6.295, 4.455], [-1.244, 6.29, 5.338], [1.246, 8.814, 5.336], [-1.245, 8.808, 5.342], [1.244, 1.254, 5.336], [-1.245, 3.776, 5.337], [-1.248, 1.258, 5.333], [1.245, 6.296, 5.343], [1.244, 3.774, 5.339], [3.789, 5.036, 6.223], [-1.245, 7.548, 6.227], [1.24, 7.556, 6.228], [-1.243, 2.516, 6.222], [-3.792, 5.033, 6.226], [-1.244, 5.032, 6.227], [1.243, 5.034, 6.225], [1.243, 2.515, 6.223], [-2.519, 5.035, 7.063], [2.516, 5.034, 7.063], [2.516, 2.519, 7.064], [2.519, 7.55, 7.062], [-0.005, 7.552, 7.172], [0.002, 5.037, 7.167], [-0.0, 2.516, 7.166], [5.034, 5.032, 7.167], [-2.519, 3.776, 7.918], [-2.522, 6.295, 7.919], [2.519, 6.293, 7.92], [2.513, 3.777, 7.922], [-0.001, 6.292, 8.096], [-0.004, 1.256, 8.092], [-0.006, 8.812, 8.098], [-0.004, 3.775, 8.092], [-3.702, 3.772, 8.91], [-1.34, 6.294, 8.907], [-3.704, 6.293, 8.911], [1.331, 3.775, 8.91], [1.335, 6.29, 8.906], [-1.338, 3.775, 8.909], [3.699, 6.29, 8.912], [3.694, 3.776, 8.91], [-3.321, 5.033, 9.679], [-1.714, 5.034, 9.681], [3.313, 5.033, 9.688], [1.712, 5.034, 9.686], [-1.713, 7.552, 9.698], [1.706, 2.515, 9.699], [1.709, 7.546, 9.696], [-1.712, 2.516, 9.697], [-1.24, 7.546, 10.985], [-1.243, 2.518, 10.985], [1.236, 2.507, 10.989], [1.247, 7.544, 10.988], [-1.231, 5.052, 10.995], [-3.793, 5.045, 11.008], [3.781, 5.046, 11.013], [1.277, 5.047, 11.008], [2.879, 4.757, 13.335], [-0.512, 4.753, 13.368], [-3.828, 4.734, 13.38], [1.198, 2.706, 14.218], [-2.159, 2.692, 14.221], [-0.492, 7.738, 14.223], [-0.486, 0.658, 15.243], [1.196, 5.695, 15.247], [-2.159, 5.694, 15.254], [-0.478, 3.667, 16.281], [2.876, 3.669, 16.279], [1.197, 8.7, 16.285], [1.198, 1.63, 17.377], [-0.482, 6.667, 17.378], [2.878, 6.666, 17.374], [-2.157, 4.642, 18.46], [1.202, 4.642, 18.457], [-0.481, 9.678, 18.457], [-0.476, 2.62, 19.492], [-2.156, 7.655, 19.497], [1.199, 7.656, 19.494], [-3.838, 5.632, 20.578], [-0.475, 5.632, 20.579], [2.882, 5.632, 20.577]]}, "structure_relaxed_in_r2scan": {"lattice_angstrom": [[5.035, 5.035, 0.0], [-5.035, 5.035, 0.0], [1.889, 2.087, 38.024]], "species": ["Ta", "Ta", "Ta", "Ta", "Ta", "Ta", "Ta", "Ta", "Ta", "Ta", "Ta", "Ta", "F", "F", "F", "F", "F", "F", "F", "F", "C", "C", "C", "C", "C", "C", "C", "C", "C", "C", "C", "C", "C", "C", "C", "C", "C", "C", "C", "C", "C", "C", "C", "C", "C", "C", "C", "C", "C", "C", "C", "C", "C", "C", "C", "C", "C", "C", "C", "C", "C", "C", "C", "C", "C", "C", "C", "C", "C", "C", "C", "C", "C", "C", "C", "C", "C", "C", "C", "C", "C", "C", "C", "C", "C", "C", "C", "C", "C", "C", "C", "C", "C", "C", "C", "C", "C", "C", "C", "C", "C", "C", "C", "C", "C", "C", "C", "C", "C", "C", "C", "C", "C", "C", "C", "C", "C", "C", "C", "C", "C", "C", "C", "C", "C", "C", "C", "C", "C", "C", "C", "C", "C", "C", "C", "C", "C", "C", "C", "C", "C", "C", "C", "C", "C", "C", "C", "C", "C", "C", "C", "C", "C", "C", "C", "C", "C", "C", "C", "C", "C", "C", "C", "C", "C", "C", "C", "C", "C", "C", "C", "C", "C", "C", "C", "C", "C", "C", "C", "C", "C", "C", "C", "C", "C", "C", "C", "C", "F", "F", "F", "F", "F", "F", "F", "F", "Ta", "Ta", "Ta", "Ta", "Ta", "Ta", "Ta", "Ta", "Ta", "Ta", "Ta", "Ta", "Ta", "Ta", "Ta", "Ta", "Ta", "Ta", "Ta", "Ta", "Ta", "Ta", "Ta", "Ta"], "cartesian_positions_angstrom": [[0.992, 6.701, -15.523], [-2.365, 6.701, -15.523], [-0.686, 1.666, -15.523], [-4.043, 4.675, -14.512], [2.67, 4.675, -14.512], [-0.687, 4.675, -14.511], [-2.364, 2.624, -13.427], [-0.687, 7.659, -13.426], [0.992, 2.624, -13.426], [0.992, 5.594, -12.624], [4.349, 5.594, -12.624], [-2.366, 5.594, -12.624], [1.264, 5.033, -9.208], [-1.26, 5.036, -9.204], [3.775, 5.024, -9.211], [-3.777, 5.033, -9.207], [1.26, 7.557, -9.208], [-1.258, 2.516, -9.205], [-1.263, 7.563, -9.208], [1.262, 2.523, -9.21], [-1.258, 2.068, -7.936], [1.261, 7.107, -7.938], [-3.778, 5.486, -7.936], [-1.261, 5.486, -7.932], [1.259, 2.074, -7.94], [-1.258, 7.108, -7.941], [1.259, 5.484, -7.936], [3.778, 5.481, -7.941], [0.0, 5.112, -7.133], [2.52, 5.111, -7.135], [-0.001, 0.075, -7.134], [-2.52, 5.114, -7.13], [2.519, 7.474, -7.129], [0.001, 7.475, -7.133], [0.001, 2.439, -7.13], [-2.517, 7.475, -7.133], [0.002, 3.776, -6.317], [-2.518, 3.776, -6.318], [0.001, 8.811, -6.318], [2.52, 3.776, -6.319], [0.002, 6.294, -6.149], [2.519, 6.291, -6.148], [0.001, 1.256, -6.149], [-2.517, 6.296, -6.147], [1.262, 3.778, -5.391], [-3.776, 3.778, -5.39], [-1.258, 3.778, -5.391], [-1.257, 8.813, -5.391], [1.26, 6.296, -5.295], [-3.777, 6.297, -5.295], [-1.257, 6.297, -5.296], [3.778, 6.296, -5.295], [1.259, 2.528, -4.45], [-1.259, 7.563, -4.45], [1.259, 7.564, -4.45], [1.259, 5.028, -4.451], [-1.259, 2.528, -4.45], [-3.777, 5.029, -4.451], [3.777, 5.028, -4.451], [-1.259, 5.029, -4.451], [0.0, 0.0, -3.561], [0.0, 2.518, -3.561], [-2.518, 2.518, -3.561], [-2.518, 5.036, -3.561], [2.518, 2.518, -3.561], [2.518, 5.036, -3.561], [0.0, 5.036, -3.561], [0.0, 7.553, -3.561], [0.0, 1.259, -2.67], [0.0, 3.777, -2.67], [-2.518, 3.777, -2.67], [-2.518, 6.294, -2.67], [2.518, 3.777, -2.67], [2.518, 6.294, -2.67], [0.0, 6.294, -2.67], [0.0, 8.812, -2.67], [-3.777, 3.777, -1.78], [1.259, 1.259, -1.78], [-1.259, 1.259, -1.78], [-1.259, 3.777, -1.78], [-1.259, 6.294, -1.78], [3.777, 3.777, -1.78], [1.259, 3.777, -1.78], [1.259, 6.294, -1.78], [-3.777, 5.036, -0.89], [1.259, 2.518, -0.89], [-1.259, 2.518, -0.89], [-1.259, 5.036, -0.89], [-1.259, 7.553, -0.89], [3.777, 5.036, -0.89], [1.259, 5.036, -0.89], [1.259, 7.553, -0.89], [-2.518, 2.518, 0.0], [-2.518, 5.036, 0.0], [0.0, 0.0, 0.0], [0.0, 2.518, 0.0], [0.0, 5.036, 0.0], [0.0, 7.553, 0.0], [2.518, 2.518, 0.0], [2.518, 5.036, 0.0], [-2.518, 3.777, 0.89], [-2.518, 6.294, 0.89], [0.0, 1.259, 0.89], [0.0, 3.777, 0.89], [0.0, 6.294, 0.89], [0.0, 8.812, 0.89], [2.518, 3.777, 0.89], [2.518, 6.294, 0.89], [-1.259, 1.259, 1.78], [-1.259, 3.777, 1.78], [-3.777, 3.777, 1.78], [1.259, 1.259, 1.78], [1.259, 3.777, 1.78], [1.259, 6.294, 1.78], [-1.259, 6.294, 1.78], [3.777, 3.777, 1.78], [-1.259, 2.518, 2.67], [-1.259, 5.036, 2.67], [-3.777, 5.036, 2.67], [1.259, 2.518, 2.67], [1.259, 5.036, 2.67], [1.259, 7.553, 2.67], [-1.259, 7.553, 2.67], [3.777, 5.036, 2.67], [0.0, 0.0, 3.561], [0.0, 2.518, 3.561], [-2.518, 2.518, 3.561], [-2.518, 5.036, 3.561], [2.518, 2.518, 3.561], [2.518, 5.036, 3.561], [0.0, 5.036, 3.561], [0.0, 7.553, 3.561], [-0.0, 6.294, 4.444], [0.0, 3.777, 4.444], [0.0, 8.812, 4.444], [-0.0, 1.259, 4.445], [2.518, 3.777, 4.455], [2.516, 6.294, 4.455], [-2.517, 3.777, 4.454], [-2.516, 6.294, 4.454], [-1.244, 6.296, 5.34], [1.245, 8.812, 5.338], [-1.244, 8.809, 5.338], [1.246, 1.258, 5.337], [-1.244, 3.778, 5.338], [-1.246, 1.261, 5.338], [1.244, 6.297, 5.339], [1.244, 3.776, 5.338], [3.792, 5.035, 6.224], [-1.244, 7.553, 6.23], [1.246, 7.555, 6.229], [-1.245, 2.52, 6.228], [-3.792, 5.035, 6.227], [-1.246, 5.036, 6.228], [1.246, 5.036, 6.226], [1.246, 2.517, 6.227], [-2.519, 5.037, 7.068], [2.519, 5.038, 7.066], [2.518, 2.519, 7.068], [2.519, 7.554, 7.068], [0.002, 7.554, 7.172], [0.001, 5.036, 7.171], [0.0, 2.518, 7.17], [5.035, 5.036, 7.171], [-2.516, 3.778, 7.921], [-2.517, 6.296, 7.921], [2.518, 6.295, 7.922], [2.517, 3.779, 7.92], [-0.002, 6.296, 8.097], [-0.0, 1.259, 8.096], [-0.001, 8.813, 8.097], [-0.001, 3.776, 8.096], [-3.698, 3.776, 8.905], [-1.338, 6.294, 8.908], [-3.698, 6.293, 8.906], [1.337, 3.78, 8.906], [1.336, 6.295, 8.906], [-1.337, 3.777, 8.908], [3.699, 6.295, 8.908], [3.698, 3.78, 8.906], [-3.33, 5.034, 9.712], [-1.71, 5.035, 9.711], [3.327, 5.037, 9.712], [1.708, 5.038, 9.71], [-1.706, 7.555, 9.711], [1.708, 2.518, 9.707], [1.707, 7.553, 9.711], [-1.706, 2.518, 9.714], [-1.252, 7.556, 10.979], [-1.25, 2.516, 10.982], [1.255, 2.522, 10.975], [1.254, 7.549, 10.98], [-1.255, 5.034, 10.986], [-3.785, 5.033, 10.988], [3.78, 5.035, 10.987], [1.259, 5.035, 10.984], [2.883, 4.68, 14.214], [-0.477, 4.68, 14.218], [-3.831, 4.679, 14.21], [1.203, 2.618, 15.02], [-2.154, 2.617, 15.02], [-0.475, 7.653, 15.019], [-0.475, 0.567, 16.099], [1.204, 5.603, 16.1], [-2.155, 5.603, 16.1], [-0.476, 3.581, 17.113], [2.882, 3.581, 17.113], [1.203, 8.616, 17.112], [1.203, 1.594, 18.236], [-0.476, 6.629, 18.236], [2.882, 6.629, 18.236], [-2.154, 4.638, 19.279], [1.203, 4.638, 19.279], [-0.475, 9.673, 19.279], [-0.476, 2.697, 20.336], [-2.154, 7.733, 20.336], [1.203, 7.732, 20.336], [-3.833, 5.741, 21.378], [-0.476, 5.741, 21.378], [2.882, 5.74, 21.378]]}}, {"contact_face": "(100)", "contact_strains_percent": [-3.6, -3.6], "area_angstrom2": 50.7, "formula": "C160F16Ta40", "electron_barrier_eV": 1.07, "hole_barrier_eV": 4.23, "interface_energy_J_per_m2": -1.37, "rough_electron_barriers_at_the_semiconductors_upper_and_lower_faces_from_the_field_in_its_middle_eV": [1.01, 1.13], "k_mesh": [4, 4, 1], "largest_force_eV_per_angstrom": 0.112, "relaxation_settled": true, "thickest_mixed_layer_angstrom": 0.0, "contact_atoms": 40, "contact_atoms_over_3.6_angstrom_from_the_semiconductors": 40, "structure_from_the_learned_potential": {"lattice_angstrom": [[5.035, 5.035, 0.0], [-5.035, 5.035, 0.0], [2.726, 1.974, 35.99]], "species": ["Ta", "Ta", "Ta", "Ta", "Ta", "Ta", "Ta", "Ta", "Ta", "Ta", "F", "F", "F", "F", "F", "F", "F", "F", "C", "C", "C", "C", "C", "C", "C", "C", "C", "C", "C", "C", "C", "C", "C", "C", "C", "C", "C", "C", "C", "C", "C", "C", "C", "C", "C", "C", "C", "C", "C", "C", "C", "C", "C", "C", "C", "C", "C", "C", "C", "C", "C", "C", "C", "C", "C", "C", "C", "C", "C", "C", "C", "C", "C", "C", "C", "C", "C", "C", "C", "C", "C", "C", "C", "C", "C", "C", "C", "C", "C", "C", "C", "C", "C", "C", "C", "C", "C", "C", "C", "C", "C", "C", "C", "C", "C", "C", "C", "C", "C", "C", "C", "C", "C", "C", "C", "C", "C", "C", "C", "C", "C", "C", "C", "C", "C", "C", "C", "C", "C", "C", "C", "C", "C", "C", "C", "C", "C", "C", "C", "C", "C", "C", "C", "C", "C", "C", "C", "C", "C", "C", "C", "C", "C", "C", "C", "C", "C", "C", "C", "C", "C", "C", "C", "C", "C", "C", "C", "C", "C", "C", "C", "C", "C", "C", "C", "C", "C", "C", "F", "F", "F", "F", "F", "F", "F", "F", "Ta", "Ta", "Ta", "Ta", "Ta", "Ta", "Ta", "Ta", "Ta", "Ta", "Ta", "Ta", "Ta", "Ta", "Ta", "Ta", "Ta", "Ta", "Ta", "Ta", "Ta", "Ta", "Ta", "Ta", "Ta", "Ta", "Ta", "Ta", "Ta", "Ta"], "cartesian_positions_angstrom": [[-0.479, 6.05, -14.07], [0.508, 9.112, -14.07], [1.544, 2.051, -14.066], [-1.515, 3.036, -14.064], [2.532, 5.063, -14.002], [-2.499, 5.062, -12.517], [-1.439, 8.055, -12.497], [0.488, 4.008, -12.494], [1.467, 7.108, -12.495], [-0.457, 1.079, -12.49], [3.784, 6.295, -10.118], [1.255, 3.786, -10.122], [1.244, 1.27, -10.104], [1.291, 6.295, -10.108], [3.757, 3.781, -10.105], [-1.251, 3.773, -10.106], [-1.262, 6.307, -10.099], [-3.762, 3.778, -10.104], [0.8, 1.259, -8.793], [-0.808, 3.781, -8.797], [-0.802, 6.301, -8.793], [0.805, 8.814, -8.799], [-0.797, 1.26, -8.791], [0.808, 6.3, -8.792], [-0.804, 8.813, -8.788], [0.798, 3.785, -8.795], [1.183, 2.522, -8.025], [-1.185, 2.52, -8.029], [3.85, 5.038, -8.024], [1.184, 5.042, -8.02], [-3.854, 5.039, -8.019], [-1.186, 5.04, -8.02], [1.186, 7.558, -8.02], [-1.188, 7.559, -8.018], [2.519, 5.04, -7.207], [2.514, 2.519, -7.199], [-2.512, 2.52, -7.208], [-2.52, 5.028, -7.204], [-0.002, 2.515, -7.035], [-5.036, 5.038, -7.028], [-0.003, 5.036, -7.03], [0.0, 7.553, -7.031], [2.525, 3.783, -6.279], [2.517, 6.3, -6.278], [-2.52, 3.773, -6.275], [-2.518, 6.29, -6.277], [0.001, 3.776, -6.176], [0.002, 1.261, -6.175], [-0.001, 8.811, -6.175], [-0.002, 6.295, -6.176], [1.278, 3.777, -5.341], [3.764, 3.779, -5.333], [-1.273, 3.776, -5.339], [1.271, 6.294, -5.338], [3.764, 6.296, -5.339], [-3.763, 3.778, -5.336], [-3.763, 6.295, -5.335], [-1.272, 6.293, -5.332], [1.272, 7.553, -4.45], [-1.272, 7.555, -4.446], [-1.271, 5.032, -4.446], [3.764, 5.039, -4.449], [-1.271, 2.519, -4.45], [1.271, 5.035, -4.45], [1.272, 2.521, -4.451], [-3.763, 5.036, -4.449], [0.0, 0.0, -3.561], [0.0, 2.518, -3.561], [-2.518, 2.518, -3.561], [-2.518, 5.036, -3.561], [2.518, 2.518, -3.561], [2.518, 5.036, -3.561], [0.0, 5.036, -3.561], [0.0, 7.553, -3.561], [0.0, 1.259, -2.67], [0.0, 3.777, -2.67], [-2.518, 3.777, -2.67], [-2.518, 6.294, -2.67], [2.518, 3.777, -2.67], [2.518, 6.294, -2.67], [0.0, 6.294, -2.67], [0.0, 8.812, -2.67], [-3.777, 3.777, -1.78], [1.259, 1.259, -1.78], [-1.259, 1.259, -1.78], [-1.259, 3.777, -1.78], [-1.259, 6.294, -1.78], [3.777, 3.777, -1.78], [1.259, 3.777, -1.78], [1.259, 6.294, -1.78], [-3.777, 5.036, -0.89], [1.259, 2.518, -0.89], [-1.259, 2.518, -0.89], [-1.259, 5.036, -0.89], [-1.259, 7.553, -0.89], [3.777, 5.036, -0.89], [1.259, 5.036, -0.89], [1.259, 7.553, -0.89], [-2.518, 2.518, 0.0], [-2.518, 5.036, 0.0], [0.0, 0.0, 0.0], [0.0, 2.518, 0.0], [0.0, 5.036, 0.0], [0.0, 7.553, 0.0], [2.518, 2.518, 0.0], [2.518, 5.036, 0.0], [-2.518, 3.777, 0.89], [-2.518, 6.294, 0.89], [0.0, 1.259, 0.89], [0.0, 3.777, 0.89], [0.0, 6.294, 0.89], [0.0, 8.812, 0.89], [2.518, 3.777, 0.89], [2.518, 6.294, 0.89], [-1.259, 1.259, 1.78], [-1.259, 3.777, 1.78], [-3.777, 3.777, 1.78], [1.259, 1.259, 1.78], [1.259, 3.777, 1.78], [1.259, 6.294, 1.78], [-1.259, 6.294, 1.78], [3.777, 3.777, 1.78], [-1.259, 2.518, 2.67], [-1.259, 5.036, 2.67], [-3.777, 5.036, 2.67], [1.259, 2.518, 2.67], [1.259, 5.036, 2.67], [1.259, 7.553, 2.67], [-1.259, 7.553, 2.67], [3.777, 5.036, 2.67], [0.0, 0.0, 3.561], [0.0, 2.518, 3.561], [-2.518, 2.518, 3.561], [-2.518, 5.036, 3.561], [2.518, 2.518, 3.561], [2.518, 5.036, 3.561], [0.0, 5.036, 3.561], [0.0, 7.553, 3.561], [2.504, 3.778, 4.445], [-2.53, 6.292, 4.447], [0.01, 1.26, 4.45], [0.011, 6.293, 4.45], [-2.526, 3.776, 4.448], [2.51, 6.296, 4.451], [0.01, 3.775, 4.448], [0.01, 8.814, 4.447], [-1.258, 3.778, 5.29], [3.774, 3.776, 5.29], [-1.257, 1.261, 5.293], [-1.26, 6.296, 5.292], [1.26, 8.813, 5.388], [-3.777, 6.297, 5.389], [1.26, 6.293, 5.387], [1.258, 3.776, 5.389], [-1.259, 7.555, 6.149], [-1.258, 2.521, 6.143], [-1.26, 5.034, 6.148], [3.775, 5.038, 6.147], [1.257, 5.034, 6.315], [1.259, 2.518, 6.318], [1.257, 7.553, 6.313], [-3.774, 5.037, 6.316], [-2.445, 2.521, 7.13], [-0.076, 5.036, 7.136], [2.589, 5.033, 7.134], [-2.446, 5.037, 7.143], [-0.075, 2.52, 7.135], [-2.445, 7.553, 7.14], [-0.076, 7.556, 7.138], [4.963, 5.039, 7.135], [-0.457, 1.262, 7.906], [-2.062, 3.774, 7.907], [-2.058, 6.296, 7.916], [2.972, 3.778, 7.913], [2.969, 6.297, 7.904], [-0.454, 6.294, 7.912], [-0.458, 8.818, 7.91], [-0.454, 3.775, 7.914], [2.516, 6.305, 9.209], [2.532, 3.767, 9.226], [0.038, 1.252, 9.221], [0.012, 3.776, 9.215], [-0.012, 6.307, 9.224], [-2.55, 3.787, 9.219], [-2.516, 6.292, 9.243], [-0.002, 8.83, 9.238], [-0.818, 9.004, 11.614], [-1.774, 6.064, 11.615], [0.16, 2.014, 11.62], [-2.755, 2.976, 11.621], [1.213, 5.016, 11.64], [-3.811, 5.015, 13.13], [2.212, 2.991, 13.184], [0.234, 7.041, 13.188], [-0.801, 4.026, 13.193], [3.245, 6.002, 13.192], [1.223, 5.015, 14.938], [0.215, 1.988, 14.928], [-0.784, 9.04, 14.928], [-1.803, 6.028, 14.929], [-2.801, 3.006, 14.93], [0.224, 7.033, 16.704], [-0.789, 4.012, 16.701], [3.245, 6.02, 16.701], [2.232, 3.002, 16.702], [-3.806, 5.018, 16.702], [-0.78, 9.048, 18.414], [-1.793, 6.03, 18.415], [-2.794, 3.003, 18.414], [1.229, 5.017, 18.412], [0.223, 1.997, 18.412], [3.251, 6.023, 20.191], [2.232, 3.01, 20.191], [-3.801, 5.027, 20.191], [0.225, 7.035, 20.182], [-0.786, 4.008, 20.19]]}, "structure_relaxed_in_r2scan": {"lattice_angstrom": [[5.035, 5.035, 0.0], [-5.035, 5.035, 0.0], [2.727, 1.983, 38.622]], "species": ["Ta", "Ta", "Ta", "Ta", "Ta", "Ta", "Ta", "Ta", "Ta", "Ta", "F", "F", "F", "F", "F", "F", "F", "F", "C", "C", "C", "C", "C", "C", "C", "C", "C", "C", "C", "C", "C", "C", "C", "C", "C", "C", "C", "C", "C", "C", "C", "C", "C", "C", "C", "C", "C", "C", "C", "C", "C", "C", "C", "C", "C", "C", "C", "C", "C", "C", "C", "C", "C", "C", "C", "C", "C", "C", "C", "C", "C", "C", "C", "C", "C", "C", "C", "C", "C", "C", "C", "C", "C", "C", "C", "C", "C", "C", "C", "C", "C", "C", "C", "C", "C", "C", "C", "C", "C", "C", "C", "C", "C", "C", "C", "C", "C", "C", "C", "C", "C", "C", "C", "C", "C", "C", "C", "C", "C", "C", "C", "C", "C", "C", "C", "C", "C", "C", "C", "C", "C", "C", "C", "C", "C", "C", "C", "C", "C", "C", "C", "C", "C", "C", "C", "C", "C", "C", "C", "C", "C", "C", "C", "C", "C", "C", "C", "C", "C", "C", "C", "C", "C", "C", "C", "C", "C", "C", "C", "C", "C", "C", "C", "C", "C", "C", "C", "C", "F", "F", "F", "F", "F", "F", "F", "F", "Ta", "Ta", "Ta", "Ta", "Ta", "Ta", "Ta", "Ta", "Ta", "Ta", "Ta", "Ta", "Ta", "Ta", "Ta", "Ta", "Ta", "Ta", "Ta", "Ta", "Ta", "Ta", "Ta", "Ta", "Ta", "Ta", "Ta", "Ta", "Ta", "Ta"], "cartesian_positions_angstrom": [[-0.495, 6.059, -15.573], [0.511, 9.081, -15.574], [1.518, 2.033, -15.573], [-1.502, 3.038, -15.572], [2.526, 5.053, -15.572], [-2.511, 5.053, -13.97], [-1.502, 8.075, -13.966], [0.513, 4.045, -13.966], [1.516, 7.066, -13.965], [-0.496, 1.025, -13.968], [3.771, 6.293, -10.092], [1.264, 3.773, -10.092], [1.262, 1.26, -10.094], [1.264, 6.289, -10.092], [3.768, 3.779, -10.093], [-1.264, 3.778, -10.09], [-1.265, 6.295, -10.094], [-3.774, 3.776, -10.092], [0.81, 1.258, -8.825], [-0.813, 3.778, -8.821], [-0.811, 6.296, -8.826], [0.812, 8.812, -8.822], [-0.811, 1.259, -8.822], [0.81, 6.295, -8.823], [-0.809, 8.812, -8.824], [0.808, 3.777, -8.823], [1.18, 2.517, -8.021], [-1.181, 2.518, -8.016], [3.856, 5.035, -8.019], [1.18, 5.036, -8.017], [-3.855, 5.036, -8.018], [-1.182, 5.039, -8.019], [1.181, 7.552, -8.017], [-1.181, 7.554, -8.019], [2.519, 5.035, -7.208], [2.517, 2.519, -7.209], [-2.518, 2.519, -7.205], [-2.519, 5.036, -7.207], [0.001, 2.518, -7.032], [-5.035, 5.035, -7.031], [-0.002, 5.036, -7.033], [-0.001, 7.553, -7.033], [2.518, 3.776, -6.282], [2.516, 6.294, -6.283], [-2.518, 3.778, -6.281], [-2.516, 6.296, -6.284], [-0.001, 3.777, -6.179], [-0.0, 1.259, -6.178], [-0.0, 8.811, -6.18], [-0.0, 6.294, -6.18], [1.272, 3.776, -5.34], [3.764, 3.777, -5.34], [-1.272, 3.776, -5.338], [1.271, 6.295, -5.339], [3.762, 6.294, -5.34], [-3.764, 3.777, -5.339], [-3.762, 6.294, -5.341], [-1.272, 6.295, -5.339], [1.272, 7.553, -4.45], [-1.272, 7.554, -4.45], [-1.272, 5.036, -4.45], [3.764, 5.035, -4.45], [-1.272, 2.517, -4.45], [1.272, 5.035, -4.45], [1.272, 2.517, -4.45], [-3.764, 5.036, -4.45], [0.0, 0.0, -3.561], [0.0, 2.518, -3.561], [-2.518, 2.518, -3.561], [-2.518, 5.036, -3.561], [2.518, 2.518, -3.561], [2.518, 5.036, -3.561], [0.0, 5.036, -3.561], [0.0, 7.553, -3.561], [0.0, 1.259, -2.67], [0.0, 3.777, -2.67], [-2.518, 3.777, -2.67], [-2.518, 6.294, -2.67], [2.518, 3.777, -2.67], [2.518, 6.294, -2.67], [0.0, 6.294, -2.67], [0.0, 8.812, -2.67], [-3.777, 3.777, -1.78], [1.259, 1.259, -1.78], [-1.259, 1.259, -1.78], [-1.259, 3.777, -1.78], [-1.259, 6.294, -1.78], [3.777, 3.777, -1.78], [1.259, 3.777, -1.78], [1.259, 6.294, -1.78], [-3.777, 5.036, -0.89], [1.259, 2.518, -0.89], [-1.259, 2.518, -0.89], [-1.259, 5.036, -0.89], [-1.259, 7.553, -0.89], [3.777, 5.036, -0.89], [1.259, 5.036, -0.89], [1.259, 7.553, -0.89], [-2.518, 2.518, 0.0], [-2.518, 5.036, 0.0], [0.0, 0.0, 0.0], [0.0, 2.518, 0.0], [0.0, 5.036, 0.0], [0.0, 7.553, 0.0], [2.518, 2.518, 0.0], [2.518, 5.036, 0.0], [-2.518, 3.777, 0.89], [-2.518, 6.294, 0.89], [0.0, 1.259, 0.89], [0.0, 3.777, 0.89], [0.0, 6.294, 0.89], [0.0, 8.812, 0.89], [2.518, 3.777, 0.89], [2.518, 6.294, 0.89], [-1.259, 1.259, 1.78], [-1.259, 3.777, 1.78], [-3.777, 3.777, 1.78], [1.259, 1.259, 1.78], [1.259, 3.777, 1.78], [1.259, 6.294, 1.78], [-1.259, 6.294, 1.78], [3.777, 3.777, 1.78], [-1.259, 2.518, 2.67], [-1.259, 5.036, 2.67], [-3.777, 5.036, 2.67], [1.259, 2.518, 2.67], [1.259, 5.036, 2.67], [1.259, 7.553, 2.67], [-1.259, 7.553, 2.67], [3.777, 5.036, 2.67], [0.0, 0.0, 3.561], [0.0, 2.518, 3.561], [-2.518, 2.518, 3.561], [-2.518, 5.036, 3.561], [2.518, 2.518, 3.561], [2.518, 5.036, 3.561], [0.0, 5.036, 3.561], [0.0, 7.553, 3.561], [2.51, 3.777, 4.451], [-2.527, 6.294, 4.451], [0.009, 1.259, 4.45], [0.009, 6.294, 4.452], [-2.526, 3.777, 4.45], [2.509, 6.294, 4.451], [0.008, 3.776, 4.451], [0.008, 8.812, 4.451], [-1.26, 3.776, 5.295], [3.777, 3.776, 5.295], [-1.258, 1.259, 5.293], [-1.259, 6.294, 5.293], [1.259, 8.813, 5.389], [-3.777, 6.296, 5.39], [1.259, 6.293, 5.391], [1.258, 3.777, 5.389], [-1.26, 7.553, 6.145], [-1.259, 2.517, 6.145], [-1.258, 5.036, 6.145], [3.777, 5.036, 6.145], [1.26, 5.034, 6.316], [1.257, 2.519, 6.315], [1.259, 7.554, 6.314], [-3.777, 5.036, 6.314], [-2.441, 2.518, 7.129], [-0.076, 5.036, 7.129], [2.595, 5.035, 7.129], [-2.44, 5.035, 7.129], [-0.078, 2.518, 7.13], [-2.442, 7.553, 7.129], [-0.077, 7.553, 7.129], [4.958, 5.036, 7.13], [-0.449, 1.26, 7.937], [-2.068, 3.776, 7.936], [-2.067, 6.294, 7.932], [2.965, 3.776, 7.934], [2.966, 6.294, 7.932], [-0.446, 6.294, 7.935], [-0.45, 8.812, 7.934], [-0.447, 3.778, 7.933], [2.512, 6.294, 9.203], [2.514, 3.774, 9.206], [0.005, 1.256, 9.21], [0.008, 3.778, 9.204], [0.007, 6.295, 9.207], [-2.522, 3.779, 9.208], [-2.519, 6.293, 9.207], [0.002, 8.812, 9.208], [-0.793, 9.05, 12.735], [-1.794, 6.03, 12.736], [0.219, 2.004, 12.736], [-2.805, 3.005, 12.734], [1.225, 5.021, 12.731], [-3.811, 5.022, 14.289], [2.232, 3.008, 14.293], [0.218, 7.036, 14.291], [-0.79, 4.016, 14.292], [3.239, 6.029, 14.291], [1.225, 5.022, 16.009], [0.219, 2.0, 16.006], [-0.788, 9.051, 16.007], [-1.798, 6.028, 16.006], [-2.804, 3.009, 16.007], [0.218, 7.036, 17.781], [-0.79, 4.015, 17.781], [3.239, 6.029, 17.78], [2.232, 3.008, 17.78], [-3.81, 5.022, 17.779], [-0.789, 9.051, 19.543], [-1.797, 6.029, 19.543], [-2.804, 3.008, 19.542], [1.225, 5.021, 19.542], [0.218, 2.001, 19.543], [3.24, 6.03, 21.309], [2.232, 3.008, 21.31], [-3.811, 5.022, 21.309], [0.217, 7.036, 21.308], [-0.789, 4.014, 21.309]]}}, {"contact_face": "(110)", "contact_strains_percent": [5.6, -6.7], "area_angstrom2": 38.0, "formula": "C120F12Ta30", "electron_barrier_eV": 1.87, "hole_barrier_eV": 3.43, "interface_energy_J_per_m2": -1.67, "k_mesh": [6, 4, 1], "largest_force_eV_per_angstrom": 0.245, "relaxation_settled": true, "thickest_mixed_layer_angstrom": 0.0, "contact_atoms": 30, "contact_atoms_over_3.6_angstrom_from_the_semiconductors": 30, "structure_from_the_learned_potential": {"lattice_angstrom": [[2.518, 5.035, 0.0], [-5.035, 5.035, 0.0], [1.253, 2.281, 36.262]], "species": ["Ta", "Ta", "Ta", "Ta", "Ta", "Ta", "Ta", "Ta", "Ta", "Ta", "F", "F", "F", "F", "F", "F", "C", "C", "C", "C", "C", "C", "C", "C", "C", "C", "C", "C", "C", "C", "C", "C", "C", "C", "C", "C", "C", "C", "C", "C", "C", "C", "C", "C", "C", "C", "C", "C", "C", "C", "C", "C", "C", "C", "C", "C", "C", "C", "C", "C", "C", "C", "C", "C", "C", "C", "C", "C", "C", "C", "C", "C", "C", "C", "C", "C", "C", "C", "C", "C", "C", "C", "C", "C", "C", "C", "C", "C", "C", "C", "C", "C", "C", "C", "C", "C", "C", "C", "C", "C", "C", "C", "C", "C", "C", "C", "C", "C", "C", "C", "C", "C", "C", "C", "C", "C", "C", "C", "C", "C", "C", "C", "C", "C", "C", "C", "C", "C", "C", "C", "C", "C", "C", "C", "C", "C", "F", "F", "F", "F", "F", "F", "Ta", "Ta", "Ta", "Ta", "Ta", "Ta", "Ta", "Ta", "Ta", "Ta", "Ta", "Ta", "Ta", "Ta", "Ta", "Ta", "Ta", "Ta", "Ta", "Ta"], "cartesian_positions_angstrom": [[-2.518, 5.778, -14.1], [0.001, 1.746, -14.1], [-2.516, 2.757, -14.101], [-0.002, 4.766, -14.1], [-2.517, 8.798, -14.094], [-1.261, 6.818, -11.896], [1.255, 5.741, -11.894], [-1.262, 3.759, -11.877], [-3.778, 4.79, -11.847], [1.256, 2.736, -11.849], [-3.776, 5.037, -9.225], [-3.778, 7.549, -9.23], [-1.259, 2.527, -9.215], [-1.249, 5.029, -9.206], [-1.245, 7.517, -9.202], [1.257, 5.068, -9.206], [1.256, 4.583, -7.912], [-1.255, 7.998, -7.91], [-1.262, 2.978, -7.91], [-3.777, 4.571, -7.916], [-1.255, 4.581, -7.907], [1.258, 2.975, -7.917], [-2.519, 9.997, -7.136], [0.003, 4.959, -7.126], [-2.518, 4.954, -7.134], [-2.518, 2.589, -7.128], [-2.518, 7.63, -7.137], [-0.002, 2.596, -7.136], [0.008, 1.261, -6.313], [-2.524, 6.293, -6.322], [-0.006, 6.293, -6.309], [0.002, 3.776, -6.141], [-2.518, 3.773, -6.143], [-2.519, 8.812, -6.15], [-3.771, 6.296, -5.382], [-1.266, 6.293, -5.388], [-1.258, 1.258, -5.39], [-1.26, 3.772, -5.29], [-1.262, 8.811, -5.294], [1.261, 3.785, -5.29], [-3.776, 7.55, -4.446], [-1.258, 5.042, -4.45], [-3.778, 5.046, -4.45], [-1.26, 7.541, -4.452], [1.26, 5.05, -4.446], [-1.258, 2.504, -4.45], [0.0, 0.0, -3.561], [0.0, 2.518, -3.561], [0.0, 5.036, -3.561], [0.0, 7.553, -3.561], [-2.518, 5.036, -3.561], [-2.518, 7.553, -3.561], [0.0, 1.259, -2.67], [0.0, 3.777, -2.67], [0.0, 6.294, -2.67], [-2.518, 3.777, -2.67], [-2.518, 6.294, -2.67], [-2.518, 8.812, -2.67], [-1.259, 8.812, -1.78], [-3.777, 6.294, -1.78], [1.259, 3.777, -1.78], [-1.259, 1.259, -1.78], [-1.259, 3.777, -1.78], [-1.259, 6.294, -1.78], [-3.777, 5.036, -0.89], [-3.777, 7.553, -0.89], [1.259, 5.036, -0.89], [-1.259, 2.518, -0.89], [-1.259, 5.036, -0.89], [-1.259, 7.553, -0.89], [0.0, 7.553, 0.0], [-2.518, 5.036, 0.0], [-2.518, 7.553, 0.0], [0.0, 0.0, 0.0], [0.0, 2.518, 0.0], [0.0, 5.036, 0.0], [-2.518, 3.777, 0.89], [-2.518, 6.294, 0.89], [-2.518, 8.812, 0.89], [0.0, 1.259, 0.89], [0.0, 3.777, 0.89], [0.0, 6.294, 0.89], [-1.259, 1.259, 1.78], [-1.259, 3.777, 1.78], [-1.259, 6.294, 1.78], [-1.259, 8.812, 1.78], [-3.777, 6.294, 1.78], [1.259, 3.777, 1.78], [-1.259, 2.518, 2.67], [-1.259, 5.036, 2.67], [-1.259, 7.553, 2.67], [-3.777, 5.036, 2.67], [-3.777, 7.553, 2.67], [1.259, 5.036, 2.67], [0.0, 0.0, 3.561], [0.0, 2.518, 3.561], [0.0, 5.036, 3.561], [-2.518, 2.518, 3.561], [-2.518, 5.036, 3.561], [-2.518, 7.553, 3.561], [-0.001, 6.307, 4.448], [-2.518, 8.798, 4.447], [0.002, 1.27, 4.445], [-2.515, 3.765, 4.447], [0.005, 3.766, 4.448], [-2.518, 6.308, 4.449], [-1.258, 8.798, 5.334], [-1.256, 1.275, 5.335], [1.262, 3.762, 5.339], [-1.259, 6.304, 5.334], [-3.779, 6.311, 5.338], [-1.256, 3.763, 5.334], [1.258, 5.037, 6.176], [-3.776, 5.036, 6.174], [-1.259, 5.034, 6.172], [-1.258, 7.55, 6.272], [-1.261, 2.521, 6.278], [1.265, 2.519, 6.282], [-0.0, 5.035, 7.03], [-2.517, 5.035, 7.027], [-2.518, 10.073, 7.033], [-0.003, 7.556, 7.205], [0.004, 2.519, 7.204], [-2.511, 7.553, 7.21], [0.001, 6.219, 8.017], [-2.515, 3.856, 8.018], [0.002, 1.186, 8.023], [-2.523, 6.214, 8.022], [0.002, 3.854, 8.024], [-2.518, 8.89, 8.024], [-1.26, 5.84, 8.797], [-1.257, 4.238, 8.799], [-3.772, 4.223, 8.799], [1.261, 5.847, 8.801], [-3.778, 5.828, 8.809], [1.26, 4.241, 8.807], [-1.241, 8.783, 10.092], [-1.256, 1.296, 10.093], [-1.263, 6.291, 10.099], [-1.252, 3.785, 10.1], [-3.773, 6.298, 10.121], [1.263, 3.778, 10.122], [1.252, 4.004, 12.726], [-3.782, 6.058, 12.727], [-1.265, 5.027, 12.761], [-1.265, 1.973, 12.775], [-1.265, 8.086, 12.78], [2.512, 5.034, 14.976], [-0.007, 6.039, 14.983], [-2.522, 4.029, 14.985], [-0.005, 3.018, 14.983], [-2.524, 7.051, 14.984], [-1.262, 2.009, 17.38], [1.256, 4.025, 17.379], [-3.78, 6.041, 17.379], [-1.262, 8.057, 17.381], [-1.262, 5.033, 17.379], [-0.0, 6.039, 19.766], [-0.0, 3.015, 19.764], [2.518, 5.031, 19.765], [-2.518, 7.047, 19.765], [-2.518, 4.028, 19.765]]}, "structure_relaxed_in_r2scan": {"lattice_angstrom": [[2.518, 5.035, 0.0], [-5.035, 5.035, 0.0], [1.308, 2.269, 38.783]], "species": ["Ta", "Ta", "Ta", "Ta", "Ta", "Ta", "Ta", "Ta", "Ta", "Ta", "F", "F", "F", "F", "F", "F", "C", "C", "C", "C", "C", "C", "C", "C", "C", "C", "C", "C", "C", "C", "C", "C", "C", "C", "C", "C", "C", "C", "C", "C", "C", "C", "C", "C", "C", "C", "C", "C", "C", "C", "C", "C", "C", "C", "C", "C", "C", "C", "C", "C", "C", "C", "C", "C", "C", "C", "C", "C", "C", "C", "C", "C", "C", "C", "C", "C", "C", "C", "C", "C", "C", "C", "C", "C", "C", "C", "C", "C", "C", "C", "C", "C", "C", "C", "C", "C", "C", "C", "C", "C", "C", "C", "C", "C", "C", "C", "C", "C", "C", "C", "C", "C", "C", "C", "C", "C", "C", "C", "C", "C", "C", "C", "C", "C", "C", "C", "C", "C", "C", "C", "C", "C", "C", "C", "C", "C", "F", "F", "F", "F", "F", "F", "Ta", "Ta", "Ta", "Ta", "Ta", "Ta", "Ta", "Ta", "Ta", "Ta", "Ta", "Ta", "Ta", "Ta", "Ta", "Ta", "Ta", "Ta", "Ta", "Ta"], "cartesian_positions_angstrom": [[-2.564, 5.792, -15.491], [-0.059, 1.742, -15.487], [-2.568, 2.763, -15.484], [-0.059, 4.765, -15.481], [-2.569, 8.805, -15.492], [-1.296, 6.818, -13.208], [1.187, 5.746, -13.206], [-1.316, 3.76, -13.205], [-3.818, 4.796, -13.224], [1.198, 2.747, -13.224], [-3.779, 5.04, -9.21], [-3.777, 7.55, -9.209], [-1.258, 2.513, -9.207], [-1.258, 5.044, -9.212], [-1.255, 7.542, -9.211], [1.261, 5.044, -9.21], [1.26, 4.591, -7.941], [-1.257, 7.998, -7.943], [-1.258, 2.968, -7.939], [-3.776, 4.586, -7.939], [-1.258, 4.591, -7.943], [1.259, 2.968, -7.938], [-2.517, 9.994, -7.133], [-0.0, 4.958, -7.135], [-2.517, 4.959, -7.135], [-2.517, 2.596, -7.134], [-2.516, 7.631, -7.136], [-0.0, 2.596, -7.133], [-0.0, 1.26, -6.32], [-2.516, 6.295, -6.321], [0.002, 6.294, -6.32], [-0.0, 3.777, -6.15], [-2.517, 3.778, -6.151], [-2.52, 8.811, -6.15], [-3.775, 6.294, -5.394], [-1.258, 6.294, -5.393], [-1.258, 1.26, -5.392], [-1.259, 3.778, -5.296], [-1.259, 8.811, -5.297], [1.257, 3.777, -5.295], [-3.776, 7.544, -4.452], [-1.259, 5.045, -4.452], [-3.777, 5.043, -4.452], [-1.259, 7.544, -4.452], [1.259, 5.046, -4.452], [-1.259, 2.51, -4.451], [0.0, 0.0, -3.561], [0.0, 2.518, -3.561], [0.0, 5.036, -3.561], [0.0, 7.553, -3.561], [-2.518, 5.036, -3.561], [-2.518, 7.553, -3.561], [0.0, 1.259, -2.67], [0.0, 3.777, -2.67], [0.0, 6.294, -2.67], [-2.518, 3.777, -2.67], [-2.518, 6.294, -2.67], [-2.518, 8.812, -2.67], [-1.259, 8.812, -1.78], [-3.777, 6.294, -1.78], [1.259, 3.777, -1.78], [-1.259, 1.259, -1.78], [-1.259, 3.777, -1.78], [-1.259, 6.294, -1.78], [-3.777, 5.036, -0.89], [-3.777, 7.553, -0.89], [1.259, 5.036, -0.89], [-1.259, 2.518, -0.89], [-1.259, 5.036, -0.89], [-1.259, 7.553, -0.89], [0.0, 7.553, 0.0], [-2.518, 5.036, 0.0], [-2.518, 7.553, 0.0], [0.0, 0.0, 0.0], [0.0, 2.518, 0.0], [0.0, 5.036, 0.0], [-2.518, 3.777, 0.89], [-2.518, 6.294, 0.89], [-2.518, 8.812, 0.89], [0.0, 1.259, 0.89], [0.0, 3.777, 0.89], [0.0, 6.294, 0.89], [-1.259, 1.259, 1.78], [-1.259, 3.777, 1.78], [-1.259, 6.294, 1.78], [-1.259, 8.812, 1.78], [-3.777, 6.294, 1.78], [1.259, 3.777, 1.78], [-1.259, 2.518, 2.67], [-1.259, 5.036, 2.67], [-1.259, 7.553, 2.67], [-3.777, 5.036, 2.67], [-3.777, 7.553, 2.67], [1.259, 5.036, 2.67], [0.0, 0.0, 3.561], [0.0, 2.518, 3.561], [0.0, 5.036, 3.561], [-2.518, 2.518, 3.561], [-2.518, 5.036, 3.561], [-2.518, 7.553, 3.561], [-0.001, 6.307, 4.451], [-2.519, 8.8, 4.451], [0.001, 1.271, 4.451], [-2.518, 3.764, 4.45], [-0.001, 3.764, 4.451], [-2.519, 6.307, 4.451], [-1.259, 8.799, 5.342], [-1.258, 1.273, 5.341], [1.258, 3.764, 5.342], [-1.26, 6.307, 5.342], [-3.777, 6.31, 5.344], [-1.26, 3.764, 5.343], [1.256, 5.036, 6.181], [-3.778, 5.037, 6.181], [-1.261, 5.036, 6.182], [-1.259, 7.553, 6.284], [-1.261, 2.518, 6.285], [1.258, 2.52, 6.287], [-0.002, 5.037, 7.038], [-2.52, 5.035, 7.038], [-2.52, 10.073, 7.035], [-0.002, 7.554, 7.211], [-0.002, 2.521, 7.211], [-2.516, 7.555, 7.212], [0.002, 6.218, 8.024], [-2.518, 3.855, 8.025], [-0.001, 1.183, 8.021], [-2.519, 6.217, 8.021], [-0.001, 3.856, 8.024], [-2.52, 8.892, 8.022], [-1.259, 5.845, 8.828], [-1.26, 4.223, 8.834], [-3.778, 4.224, 8.831], [1.26, 5.85, 8.833], [-3.777, 5.847, 8.83], [1.257, 4.227, 8.832], [-1.256, 8.805, 10.097], [-1.26, 1.269, 10.098], [-1.256, 6.297, 10.097], [-1.256, 3.768, 10.103], [-3.778, 6.297, 10.098], [1.256, 3.775, 10.1], [1.247, 4.008, 13.906], [-3.773, 6.045, 13.904], [-1.261, 5.033, 13.887], [-1.276, 1.988, 13.895], [-1.248, 8.073, 13.888], [2.513, 5.027, 16.177], [-0.006, 6.032, 16.176], [-2.516, 4.029, 16.171], [-0.009, 3.004, 16.179], [-2.516, 7.052, 16.172], [-1.263, 2.003, 18.559], [1.253, 4.017, 18.562], [-3.78, 6.038, 18.557], [-1.26, 8.056, 18.549], [-1.261, 5.03, 18.552], [-0.005, 6.034, 20.93], [-0.004, 3.01, 20.925], [2.515, 5.028, 20.911], [-2.521, 7.048, 20.908], [-2.522, 4.025, 20.921]]}}], "notes_on_the_results": {"notes": ["the relaxation of cell 1 stopped before it had settled, so those values aren't a fully relaxed interface's"]}, "run_times": ["structure search with the learned potential PET-MAD, 3 runs (162 to 220 atoms): 790 to 2,132 s each on 16 vCPUs (AMD EPYC, Intel Xeon).", "r²SCAN relaxation in our DFT code, 3 runs (162 to 220 atoms): 567 to 881 s each on 16 vCPUs (AMD EPYC).", "r²SCAN single point in our DFT code, 3 runs (162 to 220 atoms): 379 to 730 s each on 16 vCPUs (AMD EPYC)."]}